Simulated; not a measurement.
{"series": "on α-cristobalite SiO₂(101) with 4.9 single silanols per nm²: first CuL₂ binds at O–H and loses L as HL; and in this step N₂H₄ replaces the grafted group's L with NHNH₂, releasing HL", "what_changes": "the ligand L", "about": "These values are gathered from the members' own records, and the series may have further members that aren't given here. A pair of members is compared in the methods that have both. The methods disagree on it if two put it in opposite orders, each by more than any stated margin, and it's otherwise too close to tell if one is within that margin. Signs are counted likewise. A percentage is null where the mean size is within the margin. Agreement between methods doesn't show that they're right.", "quantities": [{"quantity": "the barrier from the lowest earlier minimum on the surface to the saddle, in eV", "methods_and_checks": [{"for": ["acac", "hfac"], "about": "Plane-wave PAW DFT on slabs in the DFT code, with no zero-point terms. A learned potential proposed the structures, r²SCAN+rVV10 converged them, and any other method is a single point on those. This sort of step missed our check against measurements. Against 4 measured apparent activation energies, of silanes with silica's OH and of water with Al–CH₃, with zero-point terms added, r²SCAN+rVV10 was off by 0.27 eV on average (31% of their mean size), and too low in 2. On the same structures the error was 0.26 eV (30%) in HSE06-D3(BJ), 0.28 eV (33%) in rev-vdW-DF2, 0.48 eV (56%) in RPBE. Of 5 differences over 0.3 eV between those cases, r²SCAN+rVV10 had the right sign in 3, and was off by 0.45 eV (55%) on average. One reference was measured in supercritical CO₂, and one is our slope through two measured rates. No barrier of a metal precursor, or on a nitride, was checked. As a rough test of energies, one molecule's ligand exchanges in r²SCAN+rVV10 released this share of a whole cycle's measured heat, which includes the film's condensation: 72% for Al₂O₃. RPBE has no dispersion term, so can put a state that dispersion binds, as it does a large adsorbed molecule, far too high. The methods' agreement is therefore also counted without it. A value “on a cluster” is a hybrid's on the slab, corrected to the named method on a cluster that is cut from it, and so isn't independent of that hybrid's."}, {"for": ["dmap"], "about": "Plane-wave PAW DFT on slabs in the DFT code, with no zero-point terms. A learned potential proposed the structures, r²SCAN+rVV10 converged them, and any other method is a single point on those. This sort of step missed our check against measurements. Against 4 measured apparent activation energies, of silanes with silica's OH and of water with Al–CH₃, with zero-point terms added, r²SCAN+rVV10 was off by 0.27 eV on average (31% of their mean size), and too low in 2. On the same structures the error was 0.26 eV (30%) in HSE06-D3(BJ), 0.28 eV (33%) in rev-vdW-DF2, 0.48 eV (56%) in RPBE. Of 5 differences over 0.3 eV between those cases, r²SCAN+rVV10 had the right sign in 3, and was off by 0.45 eV (55%) on average. One reference was measured in supercritical CO₂, and one is our slope through two measured rates. No barrier of a metal precursor, or on a nitride, was checked. As a rough test of energies, one molecule's ligand exchanges in r²SCAN+rVV10 released this share of a whole cycle's measured heat, which includes the film's condensation: 72% for Al₂O₃. RPBE has no dispersion term, so can put a state that dispersion binds, as it does a large adsorbed molecule, far too high. The methods' agreement is therefore also counted without it."}], "members": [{"member": "acac", "r²SCAN+rVV10": 1.6, "HSE06-D3(BJ)": 1.74, "rev-vdW-DF2": 1.18, "RPBE": 1.2, "ωB97M-V on a cluster": 1.98}, {"member": "dmap", "note": "Its own record lists a doubt.", "r²SCAN+rVV10": 0.94, "HSE06-D3(BJ)": 1.09, "rev-vdW-DF2": 0.68, "RPBE": 0.64, "ωB97M-V": 1.36}, {"member": "hfac", "r²SCAN+rVV10": 1.65, "HSE06-D3(BJ)": 1.87, "rev-vdW-DF2": 1.28, "RPBE": 1.36, "ωB97M-V on a cluster": 2.18}], "agreement": {"margin": 0.03, "all methods but RPBE and ωB97M-V on a cluster": {"on_each_member's_sign": {"agree": 3, "disagree": 0}, "on_each_pair's_order": {"agree": 3, "disagree": 0}}, "all methods": {"on_each_member's_sign": {"agree": 3, "disagree": 0}, "on_each_pair's_order": {"agree": 3, "disagree": 0}}, "HSE06-D3(BJ) against r²SCAN+rVV10": {"on_each_member's_sign": {"agree": 3, "disagree": 0}, "on_each_pair's_order": {"agree": 3, "disagree": 0}, "mean_difference": 0.17, "mean_absolute_difference_as_percent_of_the_mean_size": 12.2, "mean_absolute_difference_in_changes_between_members_as_percent_of_their_mean_size": 11.3}, "rev-vdW-DF2 against r²SCAN+rVV10": {"on_each_member's_sign": {"agree": 3, "disagree": 0}, "on_each_pair's_order": {"agree": 3, "disagree": 0}, "mean_difference": -0.35, "mean_absolute_difference_as_percent_of_the_mean_size": 25.1, "mean_absolute_difference_in_changes_between_members_as_percent_of_their_mean_size": 22.5}, "RPBE against r²SCAN+rVV10": {"on_each_member's_sign": {"agree": 3, "disagree": 0}, "on_each_pair's_order": {"agree": 3, "disagree": 0}, "mean_difference": -0.33, "mean_absolute_difference_as_percent_of_the_mean_size": 23.6, "mean_absolute_difference_in_changes_between_members_as_percent_of_their_mean_size": 15.5}, "ωB97M-V on a cluster against r²SCAN+rVV10": {"on_each_member's_sign": {"agree": 2, "disagree": 0}, "on_each_pair's_order": {"agree": 1, "disagree": 0}, "mean_difference": 0.455, "mean_absolute_difference_as_percent_of_the_mean_size": 28.0, "mean_absolute_difference_in_changes_between_members_as_percent_of_their_mean_size": 300.0}}}, {"quantity": "the largest rise on the whole way from the reactants to the products, any desorption included, in eV", "methods_and_checks": [{"for": ["acac", "hfac"], "about": "Plane-wave PAW DFT on slabs in the DFT code, with no zero-point terms. A learned potential proposed the structures, r²SCAN+rVV10 converged them, and any other method is a single point on those. This sort of step missed our check against measurements. Against 4 measured apparent activation energies, of silanes with silica's OH and of water with Al–CH₃, with zero-point terms added, r²SCAN+rVV10 was off by 0.27 eV on average (31% of their mean size), and too low in 2. On the same structures the error was 0.26 eV (30%) in HSE06-D3(BJ), 0.28 eV (33%) in rev-vdW-DF2, 0.48 eV (56%) in RPBE. Of 5 differences over 0.3 eV between those cases, r²SCAN+rVV10 had the right sign in 3, and was off by 0.45 eV (55%) on average. One reference was measured in supercritical CO₂, and one is our slope through two measured rates. No barrier of a metal precursor, or on a nitride, was checked. As a rough test of energies, one molecule's ligand exchanges in r²SCAN+rVV10 released this share of a whole cycle's measured heat, which includes the film's condensation: 72% for Al₂O₃. RPBE has no dispersion term, so can put a state that dispersion binds, as it does a large adsorbed molecule, far too high. The methods' agreement is therefore also counted without it. A value “on a cluster” is a hybrid's on the slab, corrected to the named method on a cluster that is cut from it, and so isn't independent of that hybrid's."}, {"for": ["dmap"], "about": "Plane-wave PAW DFT on slabs in the DFT code, with no zero-point terms. A learned potential proposed the structures, r²SCAN+rVV10 converged them, and any other method is a single point on those. This sort of step missed our check against measurements. Against 4 measured apparent activation energies, of silanes with silica's OH and of water with Al–CH₃, with zero-point terms added, r²SCAN+rVV10 was off by 0.27 eV on average (31% of their mean size), and too low in 2. On the same structures the error was 0.26 eV (30%) in HSE06-D3(BJ), 0.28 eV (33%) in rev-vdW-DF2, 0.48 eV (56%) in RPBE. Of 5 differences over 0.3 eV between those cases, r²SCAN+rVV10 had the right sign in 3, and was off by 0.45 eV (55%) on average. One reference was measured in supercritical CO₂, and one is our slope through two measured rates. No barrier of a metal precursor, or on a nitride, was checked. As a rough test of energies, one molecule's ligand exchanges in r²SCAN+rVV10 released this share of a whole cycle's measured heat, which includes the film's condensation: 72% for Al₂O₃. RPBE has no dispersion term, so can put a state that dispersion binds, as it does a large adsorbed molecule, far too high. The methods' agreement is therefore also counted without it."}], "members": [{"member": "acac", "r²SCAN+rVV10": 1.86, "HSE06-D3(BJ)": 1.85, "rev-vdW-DF2": 1.27, "RPBE": 1.2, "ωB97M-V on a cluster": 2.01}, {"member": "dmap", "note": "Its own record lists a doubt.", "r²SCAN+rVV10": 1.93, "HSE06-D3(BJ)": 1.93, "rev-vdW-DF2": 1.48, "RPBE": 0.64, "ωB97M-V": 2.08}, {"member": "hfac", "r²SCAN+rVV10": 2.01, "HSE06-D3(BJ)": 1.92, "rev-vdW-DF2": 1.38, "RPBE": 1.36, "ωB97M-V on a cluster": 2.18}], "agreement": {"margin": 0.03, "all methods but RPBE and ωB97M-V on a cluster": {"on_each_member's_sign": {"agree": 3, "disagree": 0}, "on_each_pair's_order": {"agree": 2, "disagree": 1}}, "all methods": {"on_each_member's_sign": {"agree": 3, "disagree": 0}, "on_each_pair's_order": {"agree": 1, "disagree": 2}}, "HSE06-D3(BJ) against r²SCAN+rVV10": {"on_each_member's_sign": {"agree": 3, "disagree": 0}, "on_each_pair's_order": {"agree": 2, "disagree": 0, "too_close_to_tell": 1}, "mean_difference": -0.0333, "mean_absolute_difference_as_percent_of_the_mean_size": 1.7, "mean_absolute_difference_in_changes_between_members_as_percent_of_their_mean_size": 60.0}, "rev-vdW-DF2 against r²SCAN+rVV10": {"on_each_member's_sign": {"agree": 3, "disagree": 0}, "on_each_pair's_order": {"agree": 2, "disagree": 1}, "mean_difference": -0.557, "mean_absolute_difference_as_percent_of_the_mean_size": 28.8, "mean_absolute_difference_in_changes_between_members_as_percent_of_their_mean_size": 120.0}, "RPBE against r²SCAN+rVV10": {"on_each_member's_sign": {"agree": 3, "disagree": 0}, "on_each_pair's_order": {"agree": 2, "disagree": 1}, "mean_difference": -0.867, "mean_absolute_difference_as_percent_of_the_mean_size": 44.8, "mean_absolute_difference_in_changes_between_members_as_percent_of_their_mean_size": 426.7}, "ωB97M-V on a cluster against r²SCAN+rVV10": {"on_each_member's_sign": {"agree": 2, "disagree": 0}, "on_each_pair's_order": {"agree": 1, "disagree": 0}, "mean_difference": 0.16, "mean_absolute_difference_as_percent_of_the_mean_size": 8.3, "mean_absolute_difference_in_changes_between_members_as_percent_of_their_mean_size": 13.3}}}, {"quantity": "the saddle's energy from the gas, in eV", "methods_and_checks": [{"for": ["acac", "hfac"], "about": "Plane-wave PAW DFT on slabs in the DFT code, with no zero-point terms. A learned potential proposed the structures, r²SCAN+rVV10 converged them, and any other method is a single point on those. This sort of step missed our check against measurements. Against 4 measured apparent activation energies, of silanes with silica's OH and of water with Al–CH₃, with zero-point terms added, r²SCAN+rVV10 was off by 0.27 eV on average (31% of their mean size), and too low in 2. On the same structures the error was 0.26 eV (30%) in HSE06-D3(BJ), 0.28 eV (33%) in rev-vdW-DF2, 0.48 eV (56%) in RPBE. Of 5 differences over 0.3 eV between those cases, r²SCAN+rVV10 had the right sign in 3, and was off by 0.45 eV (55%) on average. One reference was measured in supercritical CO₂, and one is our slope through two measured rates. No barrier of a metal precursor, or on a nitride, was checked. As a rough test of energies, one molecule's ligand exchanges in r²SCAN+rVV10 released this share of a whole cycle's measured heat, which includes the film's condensation: 72% for Al₂O₃. RPBE has no dispersion term, so can put a state that dispersion binds, as it does a large adsorbed molecule, far too high. The methods' agreement is therefore also counted without it. A value “on a cluster” is a hybrid's on the slab, corrected to the named method on a cluster that is cut from it, and so isn't independent of that hybrid's."}, {"for": ["dmap"], "about": "Plane-wave PAW DFT on slabs in the DFT code, with no zero-point terms. A learned potential proposed the structures, r²SCAN+rVV10 converged them, and any other method is a single point on those. This sort of step missed our check against measurements. Against 4 measured apparent activation energies, of silanes with silica's OH and of water with Al–CH₃, with zero-point terms added, r²SCAN+rVV10 was off by 0.27 eV on average (31% of their mean size), and too low in 2. On the same structures the error was 0.26 eV (30%) in HSE06-D3(BJ), 0.28 eV (33%) in rev-vdW-DF2, 0.48 eV (56%) in RPBE. Of 5 differences over 0.3 eV between those cases, r²SCAN+rVV10 had the right sign in 3, and was off by 0.45 eV (55%) on average. One reference was measured in supercritical CO₂, and one is our slope through two measured rates. No barrier of a metal precursor, or on a nitride, was checked. As a rough test of energies, one molecule's ligand exchanges in r²SCAN+rVV10 released this share of a whole cycle's measured heat, which includes the film's condensation: 72% for Al₂O₃. RPBE has no dispersion term, so can put a state that dispersion binds, as it does a large adsorbed molecule, far too high. The methods' agreement is therefore also counted without it."}], "members": [{"member": "acac", "r²SCAN+rVV10": 0.16, "HSE06-D3(BJ)": 0.4, "rev-vdW-DF2": -0.05, "RPBE": 0.62, "ωB97M-V on a cluster": 0.6}, {"member": "dmap", "note": "Its own record lists a doubt.", "r²SCAN+rVV10": -0.01, "HSE06-D3(BJ)": 0.18, "rev-vdW-DF2": -0.21, "RPBE": 0.26, "ωB97M-V": 0.44}, {"member": "hfac", "r²SCAN+rVV10": 0.01, "HSE06-D3(BJ)": 0.32, "rev-vdW-DF2": -0.17, "RPBE": 0.59, "ωB97M-V on a cluster": 0.58}], "agreement": {"margin": 0.03, "all methods but RPBE and ωB97M-V on a cluster": {"on_each_member's_sign": {"agree": 0, "disagree": 3}, "on_each_pair's_order": {"agree": 2, "disagree": 0, "too_close_to_tell": 1}}, "all methods": {"on_each_member's_sign": {"agree": 0, "disagree": 3}, "on_each_pair's_order": {"agree": 1, "disagree": 0, "too_close_to_tell": 2}}, "HSE06-D3(BJ) against r²SCAN+rVV10": {"on_each_member's_sign": {"agree": 1, "disagree": 0, "too_close_to_tell": 2}, "on_each_pair's_order": {"agree": 2, "disagree": 0, "too_close_to_tell": 1}, "mean_difference": 0.247, "mean_absolute_difference_as_percent_of_the_mean_size": 411.1, "mean_absolute_difference_in_changes_between_members_as_percent_of_their_mean_size": 70.6}, "rev-vdW-DF2 against r²SCAN+rVV10": {"on_each_member's_sign": {"agree": 0, "disagree": 1, "too_close_to_tell": 2}, "on_each_pair's_order": {"agree": 2, "disagree": 0, "too_close_to_tell": 1}, "mean_difference": -0.197, "mean_absolute_difference_as_percent_of_the_mean_size": 327.8, "mean_absolute_difference_in_changes_between_members_as_percent_of_their_mean_size": 17.6}, "RPBE against r²SCAN+rVV10": {"on_each_member's_sign": {"agree": 1, "disagree": 0, "too_close_to_tell": 2}, "on_each_pair's_order": {"agree": 1, "disagree": 0, "too_close_to_tell": 2}, "mean_difference": 0.437, "mean_absolute_difference_as_percent_of_the_mean_size": 727.8, "mean_absolute_difference_in_changes_between_members_as_percent_of_their_mean_size": 182.4}, "ωB97M-V on a cluster against r²SCAN+rVV10": {"on_each_member's_sign": {"agree": 1, "disagree": 0, "too_close_to_tell": 1}, "on_each_pair's_order": {"agree": 0, "disagree": 0, "too_close_to_tell": 1}, "mean_difference": 0.505, "mean_absolute_difference_as_percent_of_the_mean_size": 594.1, "mean_absolute_difference_in_changes_between_members_as_percent_of_their_mean_size": 86.7}}}, {"quantity": "the adsorption energy, in eV", "methods_and_checks": [{"for": ["acac", "hfac"], "about": "Plane-wave PAW DFT on slabs in the DFT code, with no zero-point terms. A learned potential proposed the structures, r²SCAN+rVV10 converged them, and any other method is a single point on those. This sort of step missed our check against measurements. Against 4 measured apparent activation energies, of silanes with silica's OH and of water with Al–CH₃, with zero-point terms added, r²SCAN+rVV10 was off by 0.27 eV on average (31% of their mean size), and too low in 2. On the same structures the error was 0.26 eV (30%) in HSE06-D3(BJ), 0.28 eV (33%) in rev-vdW-DF2, 0.48 eV (56%) in RPBE. Of 5 differences over 0.3 eV between those cases, r²SCAN+rVV10 had the right sign in 3, and was off by 0.45 eV (55%) on average. One reference was measured in supercritical CO₂, and one is our slope through two measured rates. No barrier of a metal precursor, or on a nitride, was checked. As a rough test of energies, one molecule's ligand exchanges in r²SCAN+rVV10 released this share of a whole cycle's measured heat, which includes the film's condensation: 72% for Al₂O₃. RPBE has no dispersion term, so can put a state that dispersion binds, as it does a large adsorbed molecule, far too high. The methods' agreement is therefore also counted without it. A value “on a cluster” is a hybrid's on the slab, corrected to the named method on a cluster that is cut from it, and so isn't independent of that hybrid's."}, {"for": ["dmap"], "about": "Plane-wave PAW DFT on slabs in the DFT code, with no zero-point terms. A learned potential proposed the structures, r²SCAN+rVV10 converged them, and any other method is a single point on those. This sort of step missed our check against measurements. Against 4 measured apparent activation energies, of silanes with silica's OH and of water with Al–CH₃, with zero-point terms added, r²SCAN+rVV10 was off by 0.27 eV on average (31% of their mean size), and too low in 2. On the same structures the error was 0.26 eV (30%) in HSE06-D3(BJ), 0.28 eV (33%) in rev-vdW-DF2, 0.48 eV (56%) in RPBE. Of 5 differences over 0.3 eV between those cases, r²SCAN+rVV10 had the right sign in 3, and was off by 0.45 eV (55%) on average. One reference was measured in supercritical CO₂, and one is our slope through two measured rates. No barrier of a metal precursor, or on a nitride, was checked. As a rough test of energies, one molecule's ligand exchanges in r²SCAN+rVV10 released this share of a whole cycle's measured heat, which includes the film's condensation: 72% for Al₂O₃. RPBE has no dispersion term, so can put a state that dispersion binds, as it does a large adsorbed molecule, far too high. The methods' agreement is therefore also counted without it."}], "members": [{"member": "acac", "r²SCAN+rVV10": -1.44, "HSE06-D3(BJ)": -1.35, "rev-vdW-DF2": -1.23, "RPBE": -0.59, "ωB97M-V on a cluster": -1.38}, {"member": "dmap", "note": "Its own record lists a doubt.", "r²SCAN+rVV10": -0.95, "HSE06-D3(BJ)": -0.91, "rev-vdW-DF2": -0.89, "RPBE": -0.38, "ωB97M-V": -0.92}, {"member": "hfac", "r²SCAN+rVV10": -1.65, "HSE06-D3(BJ)": -1.55, "rev-vdW-DF2": -1.45, "RPBE": -0.77, "ωB97M-V on a cluster": -1.6}], "agreement": {"margin": 0.03, "all methods but RPBE and ωB97M-V on a cluster": {"on_each_member's_sign": {"agree": 3, "disagree": 0}, "on_each_pair's_order": {"agree": 3, "disagree": 0}}, "all methods": {"on_each_member's_sign": {"agree": 3, "disagree": 0}, "on_each_pair's_order": {"agree": 3, "disagree": 0}}, "HSE06-D3(BJ) against r²SCAN+rVV10": {"on_each_member's_sign": {"agree": 3, "disagree": 0}, "on_each_pair's_order": {"agree": 3, "disagree": 0}, "mean_difference": 0.0767, "mean_absolute_difference_as_percent_of_the_mean_size": 5.7, "mean_absolute_difference_in_changes_between_members_as_percent_of_their_mean_size": 8.6}, "rev-vdW-DF2 against r²SCAN+rVV10": {"on_each_member's_sign": {"agree": 3, "disagree": 0}, "on_each_pair's_order": {"agree": 3, "disagree": 0}, "mean_difference": 0.157, "mean_absolute_difference_as_percent_of_the_mean_size": 11.6, "mean_absolute_difference_in_changes_between_members_as_percent_of_their_mean_size": 21.4}, "RPBE against r²SCAN+rVV10": {"on_each_member's_sign": {"agree": 3, "disagree": 0}, "on_each_pair's_order": {"agree": 3, "disagree": 0}, "mean_difference": 0.767, "mean_absolute_difference_as_percent_of_the_mean_size": 56.9, "mean_absolute_difference_in_changes_between_members_as_percent_of_their_mean_size": 44.3}, "ωB97M-V on a cluster against r²SCAN+rVV10": {"on_each_member's_sign": {"agree": 2, "disagree": 0}, "on_each_pair's_order": {"agree": 1, "disagree": 0}, "mean_difference": 0.055, "mean_absolute_difference_as_percent_of_the_mean_size": 3.6, "mean_absolute_difference_in_changes_between_members_as_percent_of_their_mean_size": 4.8}}}, {"quantity": "the reaction energy, in eV", "methods_and_checks": [{"for": ["acac", "hfac"], "about": "Plane-wave PAW DFT on slabs in the DFT code, with no zero-point terms. A learned potential proposed the structures, r²SCAN+rVV10 converged them, and any other method is a single point on those. This sort of step missed our check against measurements. Against 4 measured apparent activation energies, of silanes with silica's OH and of water with Al–CH₃, with zero-point terms added, r²SCAN+rVV10 was off by 0.27 eV on average (31% of their mean size), and too low in 2. On the same structures the error was 0.26 eV (30%) in HSE06-D3(BJ), 0.28 eV (33%) in rev-vdW-DF2, 0.48 eV (56%) in RPBE. Of 5 differences over 0.3 eV between those cases, r²SCAN+rVV10 had the right sign in 3, and was off by 0.45 eV (55%) on average. One reference was measured in supercritical CO₂, and one is our slope through two measured rates. No barrier of a metal precursor, or on a nitride, was checked. As a rough test of energies, one molecule's ligand exchanges in r²SCAN+rVV10 released this share of a whole cycle's measured heat, which includes the film's condensation: 72% for Al₂O₃. RPBE has no dispersion term, so can put a state that dispersion binds, as it does a large adsorbed molecule, far too high. The methods' agreement is therefore also counted without it. A value “on a cluster” is a hybrid's on the slab, corrected to the named method on a cluster that is cut from it, and so isn't independent of that hybrid's."}, {"for": ["dmap"], "about": "Plane-wave PAW DFT on slabs in the DFT code, with no zero-point terms. A learned potential proposed the structures, r²SCAN+rVV10 converged them, and any other method is a single point on those. This sort of step missed our check against measurements. Against 4 measured apparent activation energies, of silanes with silica's OH and of water with Al–CH₃, with zero-point terms added, r²SCAN+rVV10 was off by 0.27 eV on average (31% of their mean size), and too low in 2. On the same structures the error was 0.26 eV (30%) in HSE06-D3(BJ), 0.28 eV (33%) in rev-vdW-DF2, 0.48 eV (56%) in RPBE. Of 5 differences over 0.3 eV between those cases, r²SCAN+rVV10 had the right sign in 3, and was off by 0.45 eV (55%) on average. One reference was measured in supercritical CO₂, and one is our slope through two measured rates. No barrier of a metal precursor, or on a nitride, was checked. As a rough test of energies, one molecule's ligand exchanges in r²SCAN+rVV10 released this share of a whole cycle's measured heat, which includes the film's condensation: 72% for Al₂O₃. RPBE has no dispersion term, so can put a state that dispersion binds, as it does a large adsorbed molecule, far too high. The methods' agreement is therefore also counted without it."}], "members": [{"member": "acac", "r²SCAN+rVV10": 0.33, "HSE06-D3(BJ)": 0.36, "rev-vdW-DF2": -0.05, "RPBE": -0.33}, {"member": "dmap", "note": "Its own record lists a doubt.", "r²SCAN+rVV10": 0.74, "HSE06-D3(BJ)": 0.72, "rev-vdW-DF2": 0.34, "RPBE": -0.31, "ωB97M-V": 0.8}, {"member": "hfac", "r²SCAN+rVV10": 0.27, "HSE06-D3(BJ)": 0.22, "rev-vdW-DF2": -0.16, "RPBE": -0.48}], "agreement": {"margin": 0.03, "all methods but RPBE": {"on_each_member's_sign": {"agree": 1, "disagree": 2}, "on_each_pair's_order": {"agree": 3, "disagree": 0}}, "all methods": {"on_each_member's_sign": {"agree": 0, "disagree": 3}, "on_each_pair's_order": {"agree": 2, "disagree": 0, "too_close_to_tell": 1}}, "HSE06-D3(BJ) against r²SCAN+rVV10": {"on_each_member's_sign": {"agree": 3, "disagree": 0}, "on_each_pair's_order": {"agree": 3, "disagree": 0}, "mean_difference": -0.0133, "mean_absolute_difference_as_percent_of_the_mean_size": 7.5, "mean_absolute_difference_in_changes_between_members_as_percent_of_their_mean_size": 17.0}, "rev-vdW-DF2 against r²SCAN+rVV10": {"on_each_member's_sign": {"agree": 1, "disagree": 2}, "on_each_pair's_order": {"agree": 3, "disagree": 0}, "mean_difference": -0.403, "mean_absolute_difference_as_percent_of_the_mean_size": 90.3, "mean_absolute_difference_in_changes_between_members_as_percent_of_their_mean_size": 10.6}, "RPBE against r²SCAN+rVV10": {"on_each_member's_sign": {"agree": 0, "disagree": 3}, "on_each_pair's_order": {"agree": 2, "disagree": 0, "too_close_to_tell": 1}, "mean_difference": -0.82, "mean_absolute_difference_as_percent_of_the_mean_size": 183.6, "mean_absolute_difference_in_changes_between_members_as_percent_of_their_mean_size": 83.0}}}]}